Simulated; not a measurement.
{"property": "XPS core-level shifts at a defect", "host": "monoclinic ZrO₂", "formula": "ZrO2", "space_group": "P2_1/c", "defect": "Hf on a site of Zr", "symbol": "Hf_Zr(0)", "charge": 0, "series": ["Core-level shifts of the host's atoms around a guest on a site of Zr in monoclinic ZrO₂"], "method": "Every value is calculated by DFT, and not measured, in the plane-wave PAW program VASP 6.6.1. The cell has 144 sites, on a lattice from r²SCAN in our DFT code, with one mean-value k-point, a cutoff of 410 eV and the PAW files Hf_sv_GW, O and Zr_sv. The start is the lowest state of this charge in an earlier search of many sites, shapes and spins, in r²SCAN and HSE06. Its relaxation is in the meta-GGA r²SCAN, as a closed shell. That state's bonds, charges and core levels are used to choose at most three atoms, within 5.5 Å of the defect. On that structure, r²SCAN, the screened hybrid HSE06 and the GGA PBEsol give each one's binding energy as the difference of two total energies (ΔSCF), without and with a whole core hole. Its electron leaves the cell, the valence electrons relax, and the atoms and the other core electrons are held. The hole has no spin, and there is no spin–orbit coupling. Such an energy holds a constant of the PAW file, so only its shift is given, from a reference in the same supercell. Our own code aligns each cell with the perfect one by its far atoms' core levels, and takes out the potential of a charged defect's images, as Kumagai and Oba's point charges (Phys. Rev. B 89, 195205) in the crystal's calculated static permittivity. Bader charges are from critic2, with the smooth valence density summed in the whole density's basins, so they can differ from all-electron ones. The warm-ups start from neutral atoms' density, which in a charged cell draws a harmless warning from VASP's mixer (BRMIX).", "definitions": "A positive shift is to a higher binding energy. It's that between two peaks of one sample, with one Fermi level, in the limit of few defects. A defect that moves the Fermi level also moves all the peaks together, which isn't counted. A charged defect's own potential is counted, with no screening by free carriers or by a nearby defect of the other sign. The initial-state part is from the Kohn–Sham core level in the ground state, and the screening part is the rest, which is negative where the electrons screen the hole better than at the reference. The final state is the one that an SCF with a closed shell reached, and there are no satellites, widths or intensities. Few atoms lie beside a dilute defect, so a shift doesn't show that its peak could be seen. A small v is a vacancy.", "lab_check": "This method missed its lab check, whose mark was a mean miss of 25%. On 36 shifts of a host's atom with one or two known bonds changed, r²SCAN's mean miss was 0.63 eV, or 56% of the measured shifts' mean size (59% in HSE06 and 52% in PBEsol). Of the 34 that were measured at 0.3 eV or more, it gave 33 the right sign and 1 almost no shift, but it gave the smaller shift of Si–H in silicon the wrong sign. All are lines of O, C, Si, Ge or As, so no metal's line was checked, and none was measured at a lone defect in a bulk crystal. They are of the same bond at a surface, at an interface or in a film, where its strain, screening and charge differ. Our shift was too large in 13 of the 14 where our defect was charged (mostly O–H), and too small in 15 of the 22 where it was neutral. On 6 shifts between two forms of a guest, mostly in heavily doped or implanted samples, r²SCAN's mean miss was 2.55 eV (89%), with every sign right. Most of that miss is from two shifts in SiO₂ between forms of opposite charge, which it made about 2.5 times too large.", "known_error": "In our tests in r²SCAN, a cell about twice as large moved 35 shifts at 16 charged defects by a mean 0.02 eV (1.5% of their mean size) and at most 0.08, and 12 shifts at 6 neutral ones by a mean 0.04 eV (6%) and at most 0.15, at a deep defect in silicon. A cutoff of 600 eV with harder PAW files for the light elements moved 20 shifts by a mean 0.01 eV (0.7%). Like atoms' core levels in the perfect cells differ by up to 0.04 eV, and mostly by under 0.01, so a shift of under 0.1 eV means little. Searching 61 defects again, with three times the random moves, found a lower state at 7 of their 183 stable charges (4%).", "notes": ["Hf's own line isn't given, as this defect is the reference for Hf's other forms in this crystal."], "lines": [{"line": "O 1s", "atom": "O3", "which": "the O whose bonds the defect changes most, or one of several such, which is on or near a site of its own, 2.1 Å from the nearest part of the defect", "neighbours_in_r²SCAN": "2 Zr at 2.05 to 2.16 Å and 1 Hf at 2.06 Å", "Bader_charge_in_r²SCAN_e": -1.3, "against": "the line of O on the same kind of site in the perfect crystal", "shift_eV": {"r²SCAN": 0.01, "HSE06": 0.01, "PBEsol": 0.01}, "shift_from_the_mean_line_of_all_its_sites_eV": {"r²SCAN": -0.21, "HSE06": -0.24, "PBEsol": -0.21}, "agreement_between_methods": "The three methods agree that it's within 0.1 eV of zero. They span 0.00 eV.", "parts_in_r²SCAN_eV": {"initial_state": -0.04, "screening": 0.05}, "alignment_and_images_included_in_r²SCAN_eV": -0.01, "reference_sites_in_r²SCAN": [{"share": 0.5, "neighbours": "4 Zr at 2.15 to 2.27 Å", "Bader_charge_e": -1.36, "shift_from_the_mean_eV": 0.22}, {"is_this_atom's": true, "share": 0.5, "neighbours": "3 Zr at 2.05 to 2.16 Å", "Bader_charge_e": -1.3, "shift_from_the_mean_eV": -0.22}]}, {"line": "Zr 3d", "atom": "Zr17", "which": "of the Zr at and around the defect, the one with the largest initial-state shift, which is on or near a site of its own, 3.9 Å from the nearest part of the defect", "neighbours_in_r²SCAN": "7 O at 2.05 to 2.28 Å", "Bader_charge_in_r²SCAN_e": 2.66, "against": "the line of Zr in the perfect crystal", "shift_eV": {"r²SCAN": -0.01, "HSE06": -0.01, "PBEsol": -0.01}, "agreement_between_methods": "The three methods agree that it's within 0.1 eV of zero. They span 0.00 eV.", "parts_in_r²SCAN_eV": {"initial_state": -0.01, "screening": 0.0}, "alignment_and_images_included_in_r²SCAN_eV": -0.01, "reference_sites_in_r²SCAN": [{"neighbours": "7 O at 2.05 to 2.27 Å", "Bader_charge_e": 2.66}]}], "structure_in_r²SCAN": {"shape": "One Hf lies on a 7-fold site of Zr, with 7 O at 2.04 to 2.25 Å.", "largest_force_eV_per_Å": 0.03, "triplet_above_the_closed_shell_at_this_structure_and_k_point_eV": 4.26, "nearest_and_most_shifted_atoms": {"columns": "atom, x, y and z (Å from the defect's middle), Bader charge (e), and initial-state shift (eV; O 1s and Zr 3d) from its own site in the perfect crystal, or for one of the defect's own atoms from its reference", "rows": ["Hf1 0.000 0.000 0.000 +2.65 –", "O2 -1.200 -1.484 0.732 -1.30 -0.04", "O3 -1.707 1.114 -0.294 -1.30 -0.04", "O4 0.657 1.479 1.398 -1.36 -0.01", "O5 -0.768 -0.675 -1.884 -1.30 -0.01", "O6 1.559 -1.116 -0.973 -1.36 -0.01", "O7 1.084 1.548 -1.217 -1.36 +0.01", "O8 1.130 -1.045 1.639 -1.36 -0.01", "Zr9 -2.484 0.437 -2.198 +2.66 +0.00", "Zr10 0.425 -2.173 -2.621 +2.66 +0.00", "Zr11 -0.435 -2.169 2.633 +2.66 -0.01", "Zr12 2.232 2.608 0.420 +2.66 +0.00", "Zr13 2.235 -2.612 0.419 +2.66 +0.00", "Zr14 2.666 0.437 -2.209 +2.66 +0.00", "Zr15 1.803 0.437 3.047 +2.66 -0.01", "O16 3.435 1.118 -0.310 -1.30 +0.01", "Zr17 -2.913 2.607 0.428 +2.66 -0.01", "O18 1.097 -3.663 -1.224 -1.36 +0.01", "O19 1.565 4.097 -0.981 -1.36 +0.01"]}, "primitive_cell_Å": ["5.1534 0.0000 -0.0098", "0.0000 5.2249 0.0000", "-0.8617 0.0000 5.2606"], "supercell_matrix": [[-1, -2, -1], [1, -2, 1], [-2, 1, 1]], "nearest_image_Å": 12.5}, "run_times": ["r²SCAN relaxation in VASP, with core levels and a triplet's single point (144 atoms): 529 s on 16 vCPUs (AMD EPYC).", "r²SCAN relaxation of the perfect cell in VASP, with core levels and Bader charges (144 atoms): 405 s on 16 vCPUs (AMD EPYC).", "r²SCAN single point in VASP, and its Bader charges in critic2, 2 runs (144 atoms): 200 to 312 s each on 16 vCPUs (AMD EPYC, Intel Xeon).", "r²SCAN single points without a core hole and with each, in VASP, from a semilocal warm-up, 3 runs (144 atoms): 577 to 971 s each on 16 vCPUs (AMD EPYC).", "HSE06 single point without a core hole, in VASP, from a semilocal warm-up, 2 runs (144 atoms): 1,351 to 1,439 s each on 16 vCPUs (AMD EPYC).", "HSE06 single point with a core hole, in VASP, from a semilocal warm-up, 5 runs (144 atoms): 1,145 to 1,617 s each on 16 vCPUs (AMD EPYC).", "PBEsol single points without a core hole and with each, in VASP, from a semilocal warm-up, 3 runs (144 atoms): 239 to 523 s each on 16 vCPUs (AMD EPYC, Intel Xeon).", "PBEsol single point without a core hole, in VASP, from a semilocal warm-up (144 atoms): 140 s on 16 vCPUs (AMD EPYC)."]}